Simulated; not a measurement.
{"formula": "Si", "space_group": "Fd-3m", "property": "the volume at which its energy is least, and the bulk modulus", "method": {"name": "AFQMC on the volume, starting from the crystal as relaxed in r²SCAN", "program": "Our DFT code; VASP 6.6.1", "by_quantity": ["bulk modulus: AFQMC, under hydrostatic pressure; in a supercell of 8 atoms, carried to the infinite crystal by the RPA", "volume: AFQMC; in a supercell of 8 atoms, carried to the infinite crystal by the RPA"], "in_general": "Auxiliary-field quantum Monte Carlo (AFQMC), without a constraint, in a supercell of up to 168 electrons, carried to the infinite crystal by Hartree–Fock and the random-phase approximation (RPA). It takes three volumes, without vibrations. For twelve simple crystals its volumes lay 0.9% above the measurements in Goldzak et al. (2022) on average, and r²SCAN's 1.2%. Its bulk moduli missed by 2% (at most 8%), and r²SCAN's by 3%. Our DFT code does the random walk, with harder atomic datasets than a ground state's, at their own cutoff. VASP gives Hartree–Fock and the RPA. Our own scripts choose the supercells, extrapolate in the basis and the k-mesh, and add the parts.", "caveats": ["Our DFT code calculated the energy by auxiliary-field quantum Monte Carlo (AFQMC) at 18.25, 20.17 and 22.29 Å³ per atom, in a supercell of 8 atoms at one k-point, with a basis made from PBEsol's orbitals. VASP carried it to the infinite crystal by the random-phase approximation (RPA) on Hartree–Fock orbitals.", "The errors are judged from the walk's noise, and from our tests on other crystals against measurements and in larger supercells."]}, "notes": ["Our DFT code calculated the energy by auxiliary-field quantum Monte Carlo (AFQMC) at 18.25, 20.17 and 22.29 Å³ per atom, in a supercell of 8 atoms at one k-point, with a basis made from PBEsol's orbitals. VASP carried it to the infinite crystal by the random-phase approximation (RPA) on Hartree–Fock orbitals.", "The errors are judged from the walk's noise, and from our tests on other crystals against measurements and in larger supercells. The curve's shape is r²SCAN's: the volume takes only its slope from AFQMC, and the bulk modulus its curvature too."], "values": {"volume_by_AFQMC_in_Å³_per_atom": 20.05, "correction_by_AFQMC_to_the_volume_in_%": -0.6, "bulk_modulus_by_AFQMC_in_GPa": 101}, "structure": {"origin_choice": 2, "cell": {"a": 5.444}, "sites": [["Si", "8a", 0.125, 0.125, 0.125]], "relaxed_in": "r²SCAN", "starting_structure": "a measured one from the Crystallography Open Database"}, "notes_on_the_results": {"notes": ["Volume by AFQMC: 20.05 ± 0.21 Å³ per atom, with the atoms at rest, which is 0.6% smaller than r²SCAN's 20.17. That makes a = 5.433 ± 0.019 Å. The difference is no more than the error, so it doesn't settle which volume is the larger.", "Bulk modulus by AFQMC: 101 ± 7 GPa, at that volume. On the same path r²SCAN gives 96 GPa, at its own volume.", "From the smallest volume to the largest, AFQMC's energy changes by 6 meV per atom, and r²SCAN's by −9. Of AFQMC's, Hartree–Fock gives −90, the RPA's correlation 117 and the walk −22.", "Found in the same way, and set against r²SCAN's, the volume with Hartree–Fock alone is about 4% larger, and with the RPA on Hartree–Fock orbitals it is about 1% smaller."], "on_the_method": {"uncertainty_of_the_calculation": {"bulk modulus": "7 GPa", "volume": "0.21 Å³ per atom"}}}, "run_times": {"this_calculation": ["Our DFT code, PBEsol ground state (2 atoms, 80 k-points): 1 s on 4 vCPUs (Intel Xeon).", "Our DFT code, r²SCAN relaxation in a fixed cell, 3 runs (2 atoms, 1,024 k-points, 1 step): 1 to 4 s each on 4 vCPUs (Intel Xeon), summing to 7 s.", "Our DFT code, free-projection AFQMC energy with its PBEsol orbitals, 3 runs (8 atoms, 1 k-point, 32 correlated electrons, 104 orbitals): from 1.8 min (statistical error of 0.9 meV per atom) to 6.7 min (statistical error of 1.0 meV per atom) on 16 vCPUs (Intel Xeon), summing to 15 min."]}}